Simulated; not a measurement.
{"formula": "SrCaIr2Si2", "space_group": "P4mm", "property": "relaxed structure and formation energy", "method": {"name": "r²SCAN", "program": "our DFT code", "known_error": "On alloys and other crystals with few anions or none in our tests, it missed measured formation enthalpies by 0.05 eV per atom and volumes by 1.5% on average. Its competing phases and elements may have used any of our builds. Put on one zero, their energies agreed within 0.13 meV per atom in nine of ten, but about one magnetic run in fifty ended in another state."}, "notes": ["A learned potential took the relaxation's first steps, and DFT finished it. No distortion of lower symmetry was looked for, except any that an order of spins or orbitals brings, so the crystal may be unstable against one.", "The values with spin–orbit coupling rest on a further run, with no atom moved. All the others leave it out. In our tests on six compounds, our DFT code and VASP differed by 0.01 eV per atom on average in the coupling's effect on the formation energy.", "The hull is built from a list of measured and predicted phases of these elements, in the same method. Most of those were relaxed by a learned potential and then loosely by DFT, which in a few left the potential's cell as it was.", "In our tests the cohesive energies of 22 transition metals missed by 0.4 eV per atom on average, and a compound carries its elements' errors in proportion.", "The states at the Fermi level are averaged over about 0.1 eV.", "A label such as Si1 counts that element's sites, in the structure's order.", "The formation energy is relative to fcc Sr (ferromagnetic in r²SCAN, unlike the real metal; the moments lower that metal by about 8 meV per Sr atom), fcc Ca, fcc Ir and diamond Si.", "Our list of phases has no other structure of this formula, so none was compared."], "structure": {"cell": {"a": 4.095, "c": 7.885}, "sites": [["Sr", "1a", 0, 0, 0], ["Ca", "1b", 0.5, 0.5, 0.3656], ["Ir", "2c", 0.5, 0, 0.6637], ["Si", "1a", 0, 0, 0.5027], ["Si", "1b", 0.5, 0.5, 0.822]], "relaxed_in": "r²SCAN", "before_relaxation": {"source": "a calculated one from the Open Quantum Materials Database", "space_group": "P4mm", "cell": {"a": 4.125, "c": 7.635}, "sites": [["Sr", "1a", 0, 0, 0], ["Ca", "1b", 0.5, 0.5, 0.3502], ["Ir", "2c", 0.5, 0, 0.6569], ["Si", "1a", 0, 0, 0.4873], ["Si", "1b", 0.5, 0.5, 0.8235]]}}, "values": {"formation_energy_eV_per_atom": -0.838, "energy_above_hull_meV_per_atom": 29, "cohesive_energy_eV_per_atom": 5.41, "band_gap_eV": 0.0, "states_at_fermi_level_per_eV_per_atom": 0.49, "unenhanced_sommerfeld_coefficient_mJ_per_K2_per_mol_of_atoms": 1.16, "density_g_per_cm3": 7.14, "volume_Å3_per_atom": 22.04, "magnetic_order": "none", "formation_energy_with_spin_orbit_eV_per_atom": -0.82, "band_gap_with_spin_orbit_eV": 0.0, "states_at_fermi_level_with_spin_orbit_per_eV_per_atom": 0.48, "dimensions_of_bonding": 3, "is_polar": true, "nearest_neighbours_Å": {"Ir–Si": 2.4, "Ca–Si": 3.09, "Sr–Si": 3.22}, "neighbours": {"Sr": "4 Si at 3.22 Å, 4 Ir at 3.35 Å, 4 Ca at 4.09 Å and 4 Sr at 4.09 Å [2 more Si at 3.92 to 3.96 Å]", "Ca": "4 Si at 3.09 Å, 4 Ir at 3.12 Å, 4 Sr at 4.09 Å and 4 Ca at 4.09 Å [1 more Si at 3.60 Å]", "Ir": "4 Si (2 at 2.40 and 2 at 2.41 Å), 4 Ir at 2.90 Å, 2 Ca at 3.12 Å and 2 Sr at 3.35 Å", "Si1": "4 Ir at 2.41 Å and 4 Ca at 3.09 Å", "Si2": "4 Ir at 2.40 Å and 4 Sr at 3.22 Å"}, "shortest_distances_of_other_pairs_Å": {"Si–Si": 3.84}, "lowest_mixture_of_other_formulas": [{"formula": "SrIrSi", "space_group": "P4/nmm", "share_of_atoms": 0.5, "formation_energy_eV_per_atom": -0.824, "structure_is_from": "OQMD"}, {"formula": "Ca3Ir4Si4", "space_group": "I-43m", "share_of_atoms": 0.306, "formation_energy_eV_per_atom": -0.969, "structure_is_from": "the Materials Project"}, {"formula": "Ca3Ir2Si2", "space_group": "Pbcm", "share_of_atoms": 0.194, "formation_energy_eV_per_atom": -0.819, "structure_is_from": "Alexandria"}], "energy_above_that_mixture_meV_per_atom": 29}, "notes_on_the_results": {"notes": ["No lower state came from starting with parallel spins."]}, "run_times": {"relaxation_and_ground_state": ["The learned potential PET-MAD, first guess at the structure, which DFT may not use (6 atoms): 14 s on 4 vCPUs (AMD EPYC).", "Our DFT code, r²SCAN single point, 5 runs (6 atoms): from 7 s (216 k-points, light settings) to 15 s (648 k-points) on 4 vCPUs (AMD EPYC), summing to 61 s.", "Our DFT code, r²SCAN relaxation (6 atoms, 294 k-points, 6 steps): 21 s on 4 vCPUs (AMD EPYC).", "Our DFT code, r²SCAN single point with band energies (6 atoms, 384 k-points, bands at 160 k-points): 18 s on 4 vCPUs (AMD EPYC).", "Our DFT code, r²SCAN single point with density of states (6 atoms, 128 k-points, 1,024-point k-mesh for the density of states): 17 s on 4 vCPUs (AMD EPYC).", "Our DFT code, r²SCAN+SOC single point with density of states (6 atoms, 128 k-points, 1,024-point k-mesh for the density of states): 15 s on 16 vCPUs (AMD EPYC).", "Together these used 13 vCPU-minutes."]}}